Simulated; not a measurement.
{"material": "amorphous SiO₂/largely crystalline HfO₂ with an oxide layer of 75% Nd and 25% In", "family": "dipole layers between amorphous silica and largely crystalline hafnia", "design": {"dopant": "In", "codopant": "Nd", "share": 75}, "added_cations_1e14_per_cm2": {"In": 1.81, "Nd": 5.44}, "method": "Learned potentials made this structure. NEP89 quenched the two films, and PET-MAD relaxed them, and then, with every mass set to 25 u, melted the middle of the stack at 5000 K, held it at 3200 K for 4.5 ps, cooled it to 1400 K in 9 ps and then to 100 K, and relaxed it. r²SCAN in our DFT code at 500 eV (PAW, Γ point, dipole correction) then relaxed it for up to 12 steps, towards 0.12 eV/Å. Atoms tagged 0 stayed where the potentials put them, and those tagged 2 moved as one body. The undoped stacks' and crystalline oxides' values were calculated beforehand in our DFT code, with the same PAW files. A threshold shift is the vacuum step of a blank, which is the same stack with a layer of HfO₂, less this stack's. The learned potential is poor for open 4f shells, so it melted La in place of Nd, and only the DFT relaxation tells the two apart. There Nd is trivalent, with its 4f electrons held in the core, so their levels are left out of the gap.", "check_against_measurements": "This method missed its check: for six elements, differences between mean shifts were 0.32 V off, where 0.25 was allowed and predicting no change gives 0.44. That supports a large change's direction, and not its size. The other quantities are unchecked. No measured shift was compared for In. No measured shift was compared for Nd.", "limits": "There is no silicon channel, gate metal or fixed charge, and the layer was put at the interface by hand. The potentials have no explicit long-range electrostatics. PET-MAD's energies favour large dipoles more than r²SCAN's do, so it probably exaggerates differences between layers. The slab's free faces can set its gap. The melt's height is fixed by an assumed volume for each oxide, which the added thickness mostly repeats.", "note": "This is one small glass. Its step scatters from glass to glass by 0.6 to 1.2 V, depending on the layer, so only the mean of many is a prediction. A state's shares are as our DFT code divides it among the atoms, and another division would give other shares.", "caution": "Some of these results are doubtful; see the notes after them.", "zero_of_the_shifts": "The blank only adds HfO₂ to HfO₂, which should shift nothing, yet its vacuum step lies 0.26 ± 0.05 V from that of the stack with no layer, for an unknown cause. So the zero of these shifts is unsure by about that much, and those from the blank were mostly more negative than the measured ones.", "threshold_shift_of_all_cells_V": {"mean": -0.506, "standard_error": 0.07, "cells": 128, "mean_from_the_stack_with_no_layer": -0.242}, "r2SCAN": {"vacuum_step_hafnia_less_silica_eV": -0.774, "slab_gap_eV": 3.671, "highest_filled_state_shares": {"Si": 0.0, "O": 0.96, "Hf": 0.04, "Nd": 0.0, "In": 0.0}, "lowest_empty_state_shares": {"Si": 0.04, "O": 0.54, "Hf": 0.12, "Nd": 0.03, "In": 0.28}, "threshold_shift_V": -0.752, "largest_force_left_eV_per_angstrom": 0.12, "dopants": {"In": {"effective_coordination_number": 4.48, "oxygen_bond_angstrom": 2.093, "share_of_its_oxygens_on_Si": 0.38, "share_of_its_oxygens_on_Hf": 0.62}, "Nd": {"effective_coordination_number": 5.69, "oxygen_bond_angstrom": 2.432, "share_of_its_oxygens_on_Si": 0.42, "share_of_its_oxygens_on_Hf": 0.68}}, "Si_O_Si_bridges": 40, "oxygens_on_one_Si": 16, "O_O_bonds": 0}, "structure_from_the_learned_potentials": {"cell_angstrom": [10.5, 10.5, 29.0], "elements": "Si Si O O Si O Si O Si Si O O O O O O Si O O Si O O Si O O O O O Si O O O O Si O O Si Si O O Si O Si Si O O Si Si O O O O O O Si O O O O O O O Si O O Si O Si Si O O Si O O O Hf Hf O Hf Hf O Hf Hf O O O O O O Hf O O O O O O O O O Hf Hf O O O Hf Hf O O O Hf O O O O Hf O Hf O O Hf Hf O Hf Hf Hf Hf O O O O O Hf O Hf O O O O O Hf O O O Hf O O Nd O O Nd Nd O O Nd Nd O O O In O O Nd In O", "tags": "10101111000111100010000110110000000110011110001110101001110001100001000111221222111212212211122122212112111212222121112212112121112222112121112211111111111111111111", "positions_angstrom": [[4.068, 0.934, 12.162], [3.743, 7.962, 6.048], [0.667, 9.78, 16.239], [6.683, 7.696, 7.944], [2.16, 5.75, 13.523], [1.22, 7.728, 9.434], [6.182, 8.422, 11.089], [2.722, 5.626, 9.092], [7.82, 4.75, 7.102], [2.595, 2.684, 7.378], [5.491, 1.182, 6.215], [7.625, 4.183, 17.542], [7.323, 8.833, 12.201], [9.308, 5.677, 15.949], [4.463, 1.012, 10.582], [7.615, 5.301, 8.62], [2.109, 6.927, 8.358], [10.08, 1.79, 8.214], [6.52, 6.975, 10.357], [6.416, 6.373, 8.828], [4.412, 10.348, 8.177], [3.906, 3.559, 7.697], [4.159, 0.345, 6.641], [5.941, 9.535, 20.373], [6.164, 9.628, 10.007], [9.396, 4.462, 6.938], [5.589, 4.473, 12.543], [4.803, 8.151, 11.853], [6.806, 7.455, 6.332], [1.114, 6.364, 7.226], [6.284, 1.548, 8.711], [2.072, 2.208, 8.814], [2.573, 7.153, 5.196], [4.028, 4.717, 8.818], [5.128, 5.672, 8.165], [2.852, 7.214, 13.927], [0.1, 8.835, 9.068], [6.64, 1.864, 7.146], [7.368, 5.939, 6.076], [3.77, 2.54, 12.516], [9.066, 4.309, 16.77], [10.308, 4.299, 17.84], [10.226, 10.257, 11.53], [9.496, 8.738, 6.404], [3.752, 9.564, 5.748], [1.523, 3.654, 6.705], [6.886, 4.924, 13.422], [0.797, 1.218, 9.145], [4.394, 4.07, 10.27], [0.493, 5.216, 5.008], [5.17, 0.185, 13.074], [6.892, 3.44, 6.869], [0.479, 9.327, 12.594], [9.544, 8.254, 7.965], [1.056, 6.641, 5.634], [8.907, 0.321, 12.336], [9.726, 9.179, 10.391], [0.977, 10.159, 8.68], [3.296, 7.754, 7.613], [2.926, 1.389, 6.487], [8.011, 1.134, 6.748], [2.092, 4.589, 14.731], [4.191, 4.044, 11.889], [10.473, 7.84, 5.451], [5.292, 7.533, 5.716], [9.605, 1.288, 6.72], [10.063, 10.273, 6.339], [5.348, 0.384, 9.388], [0.107, 3.94, 6.0], [7.954, 8.522, 5.862], [10.096, 2.412, 5.612], [8.008, 9.806, 13.374], [4.281, 6.588, 18.94], [8.734, 5.434, 19.856], [2.015, 4.09, 22.174], [8.735, 0.589, 23.556], [1.353, 9.259, 18.164], [4.733, 7.595, 21.981], [3.488, 0.591, 23.566], [6.149, 2.341, 22.456], [8.792, 2.761, 19.61], [10.235, 1.097, 16.561], [4.809, 0.788, 19.764], [9.986, 4.093, 21.97], [3.711, 2.48, 19.861], [9.984, 0.592, 21.974], [4.784, 2.345, 23.932], [4.954, 8.696, 15.19], [4.734, 0.595, 21.978], [0.902, 5.841, 22.456], [1.575, 2.32, 16.824], [6.39, 6.408, 16.633], [2.31, 4.29, 18.785], [9.983, 7.593, 21.971], [2.014, 7.593, 22.176], [8.268, 4.454, 12.644], [10.032, 2.344, 23.93], [7.592, 9.342, 23.98], [7.592, 5.837, 23.985], [4.0, 8.902, 13.449], [6.149, 9.341, 22.458], [4.713, 2.698, 15.955], [8.785, 8.698, 14.266], [2.341, 2.342, 23.991], [9.799, 7.335, 19.85], [2.043, 2.024, 18.779], [2.616, 7.946, 17.24], [2.342, 9.342, 23.991], [0.408, 0.669, 18.447], [3.486, 7.592, 23.568], [7.264, 0.591, 22.164], [4.734, 4.099, 21.98], [2.014, 0.592, 22.178], [7.98, 7.999, 19.172], [0.901, 2.341, 22.46], [6.303, 2.274, 20.394], [5.713, 4.433, 16.498], [5.387, 4.03, 18.503], [10.033, 9.338, 23.93], [8.738, 7.588, 23.557], [10.358, 4.138, 19.858], [7.591, 2.339, 23.979], [4.549, 7.416, 16.772], [7.217, 4.028, 19.599], [0.9, 9.341, 22.459], [5.956, 7.682, 19.582], [7.264, 4.092, 22.166], [9.214, 2.887, 15.986], [0.896, 2.47, 20.346], [3.984, 5.483, 16.395], [7.261, 7.589, 22.172], [3.486, 4.091, 23.567], [10.033, 5.839, 23.927], [8.737, 4.089, 23.555], [0.744, 5.913, 20.338], [6.841, 4.002, 14.78], [4.784, 5.842, 23.942], [0.587, 8.962, 20.072], [2.341, 5.842, 23.987], [4.048, 4.652, 19.769], [8.563, 0.164, 17.174], [5.688, 8.644, 17.85], [4.786, 9.344, 23.937], [6.147, 5.839, 22.463], [6.112, 5.683, 20.382], [3.027, 5.064, 12.314], [1.607, 5.711, 16.976], [2.823, 10.395, 12.431], [6.007, 0.885, 18.232], [8.731, 2.455, 13.746], [9.147, 6.823, 12.648], [10.487, 7.577, 17.937], [7.095, 6.478, 13.674], [8.285, 7.78, 16.527], [5.568, 0.461, 15.997], [7.418, 0.453, 14.345], [0.154, 1.365, 14.492], [3.143, 0.472, 15.03], [2.808, 2.6, 15.154], [3.02, 0.15, 18.8], [0.638, 6.034, 13.104], [8.231, 0.516, 19.433], [1.346, 10.204, 14.252], [0.384, 1.062, 10.741]]}, "structure_after_r2SCAN": {"cell_angstrom": [10.5, 10.5, 29.0], "elements": "Si Si O O Si O Si O Si Si O O O O O O Si O O Si O O Si O O O O O Si O O O O Si O O Si Si O O Si O Si Si O O Si Si O O O O O O Si O O O O O O O Si O O Si O Si Si O O Si O O O Hf Hf O Hf Hf O Hf Hf O O O O O O Hf O O O O O O O O O Hf Hf O O O Hf Hf O O O Hf O O O O Hf O Hf O O Hf Hf O Hf Hf Hf Hf O O O O O Hf O Hf O O O O O Hf O O O Hf O O Nd O O Nd Nd O O Nd Nd O O O In O O Nd In O", "tags": "10101111000111100010000110110000000110011110001110101001110001100001000111221222111212212211122122212112111212222121112212112121112222112121112211111111111111111111", "positions_angstrom": [[4.036, 1.059, 12.087], [3.743, 7.962, 6.048], [0.839, 10.291, 16.039], [6.683, 7.696, 7.944], [2.128, 6.005, 13.276], [1.229, 7.747, 9.424], [6.246, 8.46, 11.046], [2.722, 5.626, 9.09], [7.82, 4.75, 7.102], [2.595, 2.684, 7.378], [5.491, 1.182, 6.215], [7.822, 4.772, 17.228], [7.313, 8.969, 12.194], [9.349, 6.216, 15.45], [4.43, 1.056, 10.516], [7.615, 5.301, 8.62], [2.109, 6.927, 8.358], [10.08, 1.79, 8.214], [6.542, 7.004, 10.334], [6.416, 6.373, 8.828], [4.412, 10.348, 8.177], [3.906, 3.559, 7.697], [4.159, 0.345, 6.641], [6.186, 10.143, 20.064], [6.225, 9.672, 9.964], [9.396, 4.462, 6.938], [5.684, 4.295, 12.387], [4.795, 8.249, 11.69], [6.806, 7.455, 6.332], [1.114, 6.364, 7.226], [6.284, 1.548, 8.711], [2.072, 2.208, 8.814], [2.573, 7.153, 5.196], [4.028, 4.717, 8.818], [5.128, 5.672, 8.165], [2.767, 7.462, 13.747], [0.096, 8.846, 9.082], [6.64, 1.864, 7.146], [7.368, 5.939, 6.076], [3.652, 2.644, 12.404], [9.226, 4.881, 16.386], [10.453, 5.023, 17.463], [10.162, 10.35, 11.509], [9.496, 8.738, 6.404], [3.752, 9.564, 5.748], [1.523, 3.654, 6.705], [6.879, 5.043, 13.187], [0.801, 1.22, 9.139], [4.403, 4.045, 10.219], [0.493, 5.216, 5.008], [5.158, 0.348, 12.981], [6.892, 3.44, 6.869], [0.386, 9.519, 12.66], [9.544, 8.254, 7.965], [1.056, 6.641, 5.634], [8.837, 0.509, 12.237], [9.715, 9.249, 10.38], [0.98, 10.165, 8.672], [3.296, 7.754, 7.613], [2.926, 1.389, 6.487], [8.011, 1.134, 6.748], [2.027, 5.016, 14.609], [4.208, 4.096, 11.817], [10.473, 7.84, 5.451], [5.292, 7.533, 5.716], [9.605, 1.288, 6.72], [10.063, 10.273, 6.339], [5.351, 0.392, 9.377], [0.107, 3.94, 6.0], [7.954, 8.522, 5.862], [10.096, 2.412, 5.612], [7.902, 10.077, 13.301], [4.481, 7.143, 18.731], [8.974, 5.982, 19.565], [2.257, 4.658, 21.86], [8.977, 1.157, 23.242], [1.549, 9.766, 17.917], [4.976, 8.163, 21.667], [3.73, 1.159, 23.252], [6.391, 2.908, 22.142], [9.035, 3.319, 19.201], [10.378, 1.589, 16.37], [5.023, 1.34, 19.424], [10.228, 4.661, 21.656], [3.912, 3.025, 19.574], [10.227, 1.16, 21.66], [5.026, 2.912, 23.618], [4.899, 9.106, 15.04], [4.976, 1.163, 21.664], [1.144, 6.409, 22.142], [1.624, 2.852, 16.637], [6.551, 6.877, 16.373], [2.47, 4.831, 18.492], [10.225, 8.16, 21.657], [2.256, 8.161, 21.862], [8.345, 4.705, 12.529], [10.274, 2.912, 23.616], [7.834, 9.91, 23.666], [7.834, 6.405, 23.671], [4.017, 8.987, 13.275], [6.391, 9.909, 22.144], [4.746, 3.203, 15.76], [8.617, 9.049, 14.328], [2.584, 2.909, 23.677], [10.028, 7.873, 19.588], [2.224, 2.509, 18.513], [2.778, 8.414, 17.034], [2.585, 9.91, 23.676], [0.604, 1.163, 18.247], [3.729, 8.159, 23.254], [7.506, 1.159, 21.85], [4.976, 4.666, 21.666], [2.256, 1.159, 21.864], [8.19, 8.571, 19.045], [1.144, 2.909, 22.146], [6.566, 2.799, 20.056], [5.863, 4.909, 16.238], [5.586, 4.575, 18.245], [10.276, 9.905, 23.616], [8.98, 8.156, 23.243], [10.6, 4.703, 19.488], [7.833, 2.907, 23.665], [4.746, 7.849, 16.639], [7.457, 4.594, 19.271], [1.143, 9.908, 22.145], [6.148, 8.229, 19.401], [7.506, 4.659, 21.852], [9.394, 3.4, 15.719], [1.109, 3.041, 20.052], [4.121, 5.966, 16.165], [7.503, 8.157, 21.858], [3.729, 4.659, 23.253], [10.275, 6.406, 23.613], [8.979, 4.656, 23.241], [0.988, 6.464, 20.034], [6.962, 4.211, 14.612], [5.026, 6.41, 23.628], [0.86, 9.472, 19.818], [2.583, 6.41, 23.673], [4.21, 5.148, 19.494], [8.779, 0.533, 17.009], [6.025, 9.097, 17.597], [5.028, 9.912, 23.622], [6.389, 6.407, 22.149], [6.369, 6.24, 20.082], [3.181, 5.233, 12.275], [1.812, 6.269, 16.691], [2.813, 10.477, 12.352], [6.158, 1.409, 17.862], [8.736, 2.698, 13.589], [9.141, 6.99, 13.16], [10.605, 8.129, 17.657], [6.792, 6.602, 13.374], [8.338, 8.502, 16.604], [5.44, 0.932, 15.647], [7.353, 0.817, 14.203], [0.198, 1.75, 14.279], [3.171, 1.067, 14.845], [2.839, 3.119, 14.965], [3.253, 0.668, 18.477], [0.676, 6.206, 12.682], [8.329, 1.115, 19.182], [1.446, 10.635, 14.061], [0.391, 1.116, 10.724]]}, "notes_on_the_results": {"known_limit": "Where our DFT code holds a lanthanide's 4f shell in the core, it uses pslibrary's PAW files with an added f projector. That projector was set by agreement with VASP, so a repeat in VASP isn't wholly independent. "}, "run_times": ["melt and quench of 2 cells with the learned potential PET-MAD, 64 runs (164 atoms): 2,383 to 6,488 s each on 4 vCPUs (AMD EPYC, Intel Xeon).", "r²SCAN relaxation in our DFT code, 128 runs (164 atoms): 178 to 1,226 s each on 16 vCPUs (AMD EPYC, Intel Xeon).", "HSE06 single point in our DFT code, 4 runs (164 atoms): 500 to 1,017 s each on 16 vCPUs (AMD EPYC, Intel Xeon)."]}